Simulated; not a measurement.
{"formula": "Cd3Te2Se", "space_group": "Cc", "property": "effective masses", "method": {"name": "r²SCAN+rVV10 without spin–orbit coupling or phonons, as the bare bands' conductivity masses, averaged over each edge's carriers at 300 K", "program": "The DFT code and BoltzTraP2 26.3.1", "known_error": "In our tests against HSE06 with spin–orbit coupling, r²SCAN's mean masses were 8% off for the electrons of 12 semiconductors and 13% off for the holes of nine, which were mostly too light."}, "notes": ["A carrier's mass is the harmonic mean over directions.", "The distance to the next band is the least at one k-point, among the states within 0.1 eV of the edge.", "Spin–orbit coupling on its heavy atoms can change the masses markedly.", "The remaining notes are on the crystal's structure and ground state.", "Without spin–orbit coupling, a narrow gap in r²SCAN+rVV10 of a compound of Sb, Te, Hg or Tl can be too wide as well as too narrow.", "With spin–orbit coupling a gap in r²SCAN+rVV10 is usually too narrow, so it needn't be nearer the real one than the gap without."], "values": {"electron_mass_mₑ": 0.099, "electron_masses_by_direction_mₑ": {"at 15° from [10−1]": 0.098, "at 15° from [101]": 0.099, "along b": 0.1}, "electron_density_of_states_mass_mₑ": 0.093, "effective_density_of_conduction_states_at_300_K_per_cm3": 7.2e+17, "conduction_bottom_at": "Γ", "distance_to_the_next_conduction_band_eV": 1.15, "hole_mass_mₑ": 0.65, "hole_masses_by_direction_mₑ": {"at 2° from the normal to the ab plane": 0.42, "at 2° from a": 0.84, "along b": 0.93}, "hole_density_of_states_mass_mₑ": 1.1, "effective_density_of_valence_states_at_300_K_per_cm3": 3e+19, "valence_top_at": "Γ", "distance_to_the_next_valence_band_eV": 0.0}, "structure": {"cell": {"a": 7.808, "b": 13.531, "c": 7.801, "beta": 109.37}, "sites": [["Cd", "4a", 0, 0.0756, 0], ["Cd", "4a", 0.0038, 0.2404, 0.5182], ["Cd", "4a", 0.0236, 0.4164, 0.0196], ["Te", "4a", 0.3831, 0.0846, 0.1373], ["Te", "4a", 0.3844, 0.2533, 0.6368], ["Se", "4a", 0.3839, 0.42, 0.138]], "relaxed_in": "r²SCAN+rVV10", "starting_structure": "a calculated one from the Alexandria database"}, "ground_state": {"method": "r²SCAN+rVV10", "program": "dft", "energy_above_hull_meV_per_atom": 7, "magnetic_order": "none"}, "run_times": {"this_property": ["r²SCAN+rVV10 single point with band energies, 6 runs (12 atoms, 3×3×3 k-mesh): from 23 s (bands at 263 k-points) to 44 s (bands at 320 k-points) on 16 vCPUs (AMD EPYC), summing to 3.2 min.", "BoltzTraP2, band interpolation and Boltzmann transport (12 atoms, 5 bands, 800 irreducible k-points): 24 s on 4 vCPUs (AMD EPYC).", "Together these used 53 vCPU-minutes."]}}